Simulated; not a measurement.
{"series": "I on S in 2H-MoS₂", "what_changes": "the dopant's concentration, and with it the shape of its ordered array", "about": "These values are gathered from the members' own records, and the series may have further members that aren't given here. A pair of members is compared in the methods that have both. The methods disagree on it if two put it in opposite orders, each by more than any stated margin, and it's otherwise too close to tell if one is within that margin. Signs are counted likewise. A percentage is null where the mean size is within the margin. Agreement between methods doesn't show that they're right.", "quantities": [{"quantity": "the change in the gap between the host's band edges, at the undoped lattice, in eV", "methods_and_checks": ["Plane-wave PAW calculations in VASP 6.6.1 (our patched build) of ordered supercells with the undoped lattice, on r²SCAN's structures (with rVV10 in a layered host), with no spin–orbit coupling. Our own script unfolds their bands onto the host's. None of these functionals has the carriers' dynamical screening, which narrows a real doped crystal's gap, and only the hybrid has part of their exchange. The gap's narrowing by carriers missed our check: for Si in β-Ga₂O₃ and Zn in GaAs, HSE06 gave only about 12% of that inferred from measurements, and the meta-GGAs about 5%. It missed our check on the differences between one host's dopants. The array's shape matters. For 147 dopants in two shapes of cell, scaled to one concentration, r²SCAN's change of gap differed by a median of 0.012 eV (28% of it), and for one in ten by over 0.04 eV, or more than its own size. The edges are the host's own, at Γ and at 0.53 of the way from Γ to K, and each is the mean of any states that the dopant splits, at one k-point of the cell. Its own states, a split-off one or another valley may lie further into the gap."], "members": [{"member": "1% of the S sites (3.7×10²⁰ cm⁻³)", "note": "In r²SCAN, TASK and LAK it has a moment. In r²SCAN, TASK and LAK its carriers are neither clearly free nor clearly bound. In r²SCAN, TASK and LAK a band edge isn't well defined. In TASK the undoped host has a valley further into the gap than the edge that is followed."}, {"member": "2.08% of the S sites (7.7×10²⁰ cm⁻³)", "note": "In HSE06, TASK and LAK it has a moment. In HSE06, r²SCAN, TASK and LAK its carriers are neither clearly free nor clearly bound. In TASK a band edge isn't well defined. In TASK the undoped host has a valley further into the gap than the edge that is followed.", "HSE06": -0.091, "r²SCAN": -0.076, "LAK": -0.067}, {"member": "6.25% of the S sites (2.3×10²¹ cm⁻³)", "note": "In r²SCAN and TASK its carriers are neither clearly free nor clearly bound. In HSE06 a band edge isn't well defined. In TASK the undoped host has a valley further into the gap than the edge that is followed.", "r²SCAN": -0.22, "TASK": -0.245, "LAK": -0.205}], "agreement": {"margin": 0.01, "all methods": {"on_each_member's_sign": {"agree": 2, "disagree": 0}, "on_each_pair's_order": {"agree": 1, "disagree": 0}}, "LAK against r²SCAN": {"on_each_member's_sign": {"agree": 2, "disagree": 0}, "on_each_pair's_order": {"agree": 1, "disagree": 0}, "mean_difference": 0.012, "mean_absolute_difference_as_percent_of_the_mean_size": 8.1, "mean_absolute_difference_in_changes_between_members_as_percent_of_their_mean_size": 4.2}}}, {"quantity": "the change in the gap once the lattice is free, in eV", "methods_and_checks": ["Plane-wave PAW calculations in VASP 6.6.1 (our patched build) of ordered supercells with the undoped lattice, on r²SCAN's structures (with rVV10 in a layered host), with no spin–orbit coupling. Our own script unfolds their bands onto the host's. None of these functionals has the carriers' dynamical screening, which narrows a real doped crystal's gap, and only the hybrid has part of their exchange. The gap's narrowing by carriers missed our check: for Si in β-Ga₂O₃ and Zn in GaAs, HSE06 gave only about 12% of that inferred from measurements, and the meta-GGAs about 5%. It missed our check on the differences between one host's dopants. The array's shape matters. For 147 dopants in two shapes of cell, scaled to one concentration, r²SCAN's change of gap differed by a median of 0.012 eV (28% of it), and for one in ten by over 0.04 eV, or more than its own size. The edges are the host's own, at Γ and at 0.53 of the way from Γ to K, and each is the mean of any states that the dopant splits, at one k-point of the cell. Its own states, a split-off one or another valley may lie further into the gap. To that is added the undoped host's change of gap, in r²SCAN+rVV10, under the strain that would free the doped cell."], "members": [{"member": "1% of the S sites (3.7×10²⁰ cm⁻³)", "note": "In r²SCAN, TASK and LAK it has a moment. In r²SCAN, TASK and LAK its carriers are neither clearly free nor clearly bound. In r²SCAN, TASK and LAK a band edge isn't well defined. In TASK the undoped host has a valley further into the gap than the edge that is followed."}, {"member": "2.08% of the S sites (7.7×10²⁰ cm⁻³)", "note": "In HSE06, TASK and LAK it has a moment. In HSE06, r²SCAN, TASK and LAK its carriers are neither clearly free nor clearly bound. In TASK a band edge isn't well defined. In TASK the undoped host has a valley further into the gap than the edge that is followed.", "HSE06": -0.042, "r²SCAN": -0.027, "LAK": -0.018}, {"member": "6.25% of the S sites (2.3×10²¹ cm⁻³)", "note": "In r²SCAN and TASK its carriers are neither clearly free nor clearly bound. In HSE06 a band edge isn't well defined. In TASK the undoped host has a valley further into the gap than the edge that is followed.", "r²SCAN": -0.081, "TASK": -0.106, "LAK": -0.066}], "agreement": {"margin": 0.01, "all methods": {"on_each_member's_sign": {"agree": 2, "disagree": 0}, "on_each_pair's_order": {"agree": 1, "disagree": 0}}, "LAK against r²SCAN": {"on_each_member's_sign": {"agree": 2, "disagree": 0}, "on_each_pair's_order": {"agree": 1, "disagree": 0}, "mean_difference": 0.012, "mean_absolute_difference_as_percent_of_the_mean_size": 22.2, "mean_absolute_difference_in_changes_between_members_as_percent_of_their_mean_size": 11.1}}}, {"quantity": "the lattice's mean linear strain over the dopants' density, in Å³", "methods_and_checks": ["r²SCAN+rVV10 in VASP 6.6.1 (our patched build): the stress of an ordered supercell, relaxed at the undoped lattice, over the host's stiffness. Against measured lattices, for 17 dopants in Si, Ge, diamond, GaAs, GaSb and two oxides, the median error in the strain over the dopants' density was 0.25 Å³, or 9%, with every sign right, which passed our check. In those oxides, Nb's in SrTiO₃ was 1% too large, and Sn's in In₂O₃ 37% too small. It has no layered host."], "members": [{"member": "1% of the S sites (3.7×10²⁰ cm⁻³)", "note": "In r²SCAN, TASK and LAK it has a moment. In r²SCAN, TASK and LAK its carriers are neither clearly free nor clearly bound. In r²SCAN, TASK and LAK a band edge isn't well defined. In TASK the undoped host has a valley further into the gap than the edge that is followed.", "r²SCAN+rVV10": 5.93}, {"member": "2.08% of the S sites (7.7×10²⁰ cm⁻³)", "note": "In HSE06, TASK and LAK it has a moment. In HSE06, r²SCAN, TASK and LAK its carriers are neither clearly free nor clearly bound. In TASK a band edge isn't well defined. In TASK the undoped host has a valley further into the gap than the edge that is followed.", "r²SCAN+rVV10": 5.77}, {"member": "6.25% of the S sites (2.3×10²¹ cm⁻³)", "note": "In r²SCAN and TASK its carriers are neither clearly free nor clearly bound. In HSE06 a band edge isn't well defined. In TASK the undoped host has a valley further into the gap than the edge that is followed.", "r²SCAN+rVV10": 5.46}]}, {"quantity": "the strain across c over the dopants' density, in Å³", "methods_and_checks": ["r²SCAN+rVV10 in VASP 6.6.1 (our patched build): the stress of an ordered supercell, relaxed at the undoped lattice, over the host's stiffness. Against measured lattices, for 17 dopants in Si, Ge, diamond, GaAs, GaSb and two oxides, the median error in the strain over the dopants' density was 0.25 Å³, or 9%, with every sign right, which passed our check. In those oxides, Nb's in SrTiO₃ was 1% too large, and Sn's in In₂O₃ 37% too small. It has no layered host."], "members": [{"member": "1% of the S sites (3.7×10²⁰ cm⁻³)", "note": "In r²SCAN, TASK and LAK it has a moment. In r²SCAN, TASK and LAK its carriers are neither clearly free nor clearly bound. In r²SCAN, TASK and LAK a band edge isn't well defined. In TASK the undoped host has a valley further into the gap than the edge that is followed.", "r²SCAN+rVV10": 2.61}, {"member": "2.08% of the S sites (7.7×10²⁰ cm⁻³)", "note": "In HSE06, TASK and LAK it has a moment. In HSE06, r²SCAN, TASK and LAK its carriers are neither clearly free nor clearly bound. In TASK a band edge isn't well defined. In TASK the undoped host has a valley further into the gap than the edge that is followed.", "r²SCAN+rVV10": 2.35}, {"member": "6.25% of the S sites (2.3×10²¹ cm⁻³)", "note": "In r²SCAN and TASK its carriers are neither clearly free nor clearly bound. In HSE06 a band edge isn't well defined. In TASK the undoped host has a valley further into the gap than the edge that is followed.", "r²SCAN+rVV10": 2.22}]}, {"quantity": "the strain along c over the dopants' density, in Å³", "methods_and_checks": ["r²SCAN+rVV10 in VASP 6.6.1 (our patched build): the stress of an ordered supercell, relaxed at the undoped lattice, over the host's stiffness. Against measured lattices, for 17 dopants in Si, Ge, diamond, GaAs, GaSb and two oxides, the median error in the strain over the dopants' density was 0.25 Å³, or 9%, with every sign right, which passed our check. In those oxides, Nb's in SrTiO₃ was 1% too large, and Sn's in In₂O₃ 37% too small. It has no layered host."], "members": [{"member": "1% of the S sites (3.7×10²⁰ cm⁻³)", "note": "In r²SCAN, TASK and LAK it has a moment. In r²SCAN, TASK and LAK its carriers are neither clearly free nor clearly bound. In r²SCAN, TASK and LAK a band edge isn't well defined. In TASK the undoped host has a valley further into the gap than the edge that is followed.", "r²SCAN+rVV10": 12.57}, {"member": "2.08% of the S sites (7.7×10²⁰ cm⁻³)", "note": "In HSE06, TASK and LAK it has a moment. In HSE06, r²SCAN, TASK and LAK its carriers are neither clearly free nor clearly bound. In TASK a band edge isn't well defined. In TASK the undoped host has a valley further into the gap than the edge that is followed.", "r²SCAN+rVV10": 12.6}, {"member": "6.25% of the S sites (2.3×10²¹ cm⁻³)", "note": "In r²SCAN and TASK its carriers are neither clearly free nor clearly bound. In HSE06 a band edge isn't well defined. In TASK the undoped host has a valley further into the gap than the edge that is followed.", "r²SCAN+rVV10": 11.94}]}]}